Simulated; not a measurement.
{"step": "Si2H6* → 2 SiH3*", "covered_by": "PF3*, 7 in the cell, or 4.4 a nm²", "face": "IrSi(011)", "about": "Part of a network of reactions for the thermal atomic layer deposition of IrSi on itself. The slab was cut from the crystal at rev-vdW-DF2's lattice (a = 5.556, b = 3.295, c = 6.265 Å), and is 7.4 Å thick, with its lowest 50% of atoms held and Si outermost. In rev-vdW-DF2 it had the lowest surface energy, by only 1 to 3%, of 38 endings of 9 low-index faces that aren't polar, each in its smallest cell, at chemical potentials midway between those of the film's equilibria with its two neighbouring solids. In rev-vdW-DF2's tests of this slab with Cl, CO and an adatom, a finer k-mesh than the energies' moved an energy of adsorption by up to 0.03 eV (1.6%), and more held layers by 0.07 eV (4.1%), where the percentages are of those energies' mean size.", "method": "Plane-wave PAW DFT in our DFT code. rev-vdW-DF2 made the structures and vibrations, from starts that learned potentials proposed, and r²SCAN+rVV10, optB88-vdW and RPBE are single points on those structures. optB88-vdW is close kin to rev-vdW-DF2, so their agreement shows little. RPBE has no dispersion, so it binds large fragments too weakly, to the slab and to each other. A star marks what is adsorbed. Energies are electronic, with no zero-point energy unless they say so. PET-MAD ran with D3 dispersion. The slab is Ir48Si48, with its lowest 48 atoms held, in a cell of 1.57 nm² by 27.5 Å, with a dipole correction. Its k-mesh is 2×2 shifted for structures and 2×2 shifted for energies, which are extrapolated from a Gaussian smearing of 0.2 eV. Each energy had a search for lower electronic states. rev-vdW-DF2's also tested for a magnet, and the other methods have spin only where it found one. In a bond or a structure the slab's atoms are marked (s) and the layer's (l), and z is from the slab's highest atom under the layer alone. Atoms count as bonded within 1.22 times the sum of their covalent radii plus 0.1 Å, and hollows of different stacking aren't told apart. Wavenumbers are with the slab held still, so by the reduced mass the stretch of a bond to one of its atoms is too low, by up to about half where that atom is much the lighter. The layer is held still too, so the stretch of a heavy atom's bond to one of its light atoms can be several times too low. The layer's copies are spectators, and whatever the equation names is added to them. Every structure has that same count, which stay whole on the slab but are arranged anew, and its energy is taken against the layer alone, as its own search arranged it, which needn't be the lowest way. What is added can squeeze the spectators into the rest of a small cell, which can cost more than on a wide face at this coverage. Only a metal atom that is added, bare or in a complex, may bond to spectators, and not if one of its ligands is their like. Any other bond to one counts as another species, and so as another step. Whether such a layer would form, or last at a process's temperature, isn't tested here. Each reactant and product is at its lowest found, in a cell of its own with the whole layer. But Si2H6* was sought by landing the free molecule, so a lower form may lie behind a barrier. A path may pass through such a form, and the values still count from the given one.", "the_layer_alone_in_rev-vdW-DF2": {"copies_by_their_bonds": {"P to 1 Ir": 7}}, "search": "The learned potential PET-MAD began 36 scans and 80 guesses with the bonds half made, and refined the lowest. DFT tried 1 of its lowest paths, and a lower one may exist. Moves between sites, of the spectators too, are taken to be faster than the step.", "known_errors": ["Against 15 barriers of small molecules on Ru, Rh, Ir and NiAl, derived from measurements (three are those of functionals that match molecular beams, one of them RPBE), the mean absolute error was 0.41 eV (46% of the mean size) in rev-vdW-DF2, 0.50 (55%) in r²SCAN+rVV10, 0.35 (39%) in optB88-vdW and 0.16 (18%) in RPBE. On average rev-vdW-DF2 put the 7 from the gas 0.56 eV (77%) too low, the 5 splittings on the surface 0.29 eV (31%) too low and the 3 recombinations 0.28 eV (22%) too high. In rev-vdW-DF2, 29 differences between them of over 0.2 eV (0.87 on average) were 58% off, and 86% had the right sign. So rev-vdW-DF2 missed our pass mark (0.2 eV and 25%, with differences under 50% off and 85% right in sign). RPBE met it. Trends between faces are barely tested. No measured case had a halogen, a precursor or a large ligand, or was on Mo or a silicide.", "That check is of clean faces. Among spectators only two values were checked, water's binding among O on Ru and CO's barrier to burning among O on Rh (with 0.44 of a layer, against the measured 0.5), and the mean absolute error was 0.18 eV (20% of the mean size) in rev-vdW-DF2, 0.33 (37%) in r²SCAN+rVV10, 0.18 (21%) in optB88-vdW and 0.27 (30%) in RPBE. These are too few for a pass.", "A lower arrangement may exist. A fragment that is no step's reactant has seldom had such a start.", "Of 161 random states and tops on covered faces, a search twice as long from another seed found one lower by over 0.1 eV for 29 (18%), by 1.12 eV at most, and only a higher one for 25. It found one for 1 of the 2 that had none.", "In 14 random cases with no spin in the narrower cells, VASP's r²SCAN+rVV10 gave the saddles' heights over their two ends within 0.008 eV of this program's on average (1.0% of their mean size), and 0.04 eV at worst."], "outcome": "On the lowest proposed path DFT couldn't converge this step's saddle, so the barrier is only an estimate, which may be too high or too low. The top is no stationary point: DFT relaxed it with its reacting coordinates held where PET-MAD's path was highest, and with springs on any other bond within the adsorbate that was about to part. ", "reaction_energy_eV": {"covered": {"rev-vdW-DF2": -0.85, "r²SCAN+rVV10": -1.37, "optB88-vdW": -0.52, "RPBE": 0.42, "range": "1.79 eV, 227% of their mean size (0.85 eV without RPBE)", "signs": "differ, but only by RPBE's"}, "clean": {"rev-vdW-DF2": -2.52, "r²SCAN+rVV10": -2.95, "optB88-vdW": -2.22, "RPBE": -2.23}}, "in_rev-vdW-DF2": {"apart": {"Si2H6*": "it lies clear of the slab", "SiH3*": "Si to 2 Ir; H to 1 Ir"}, "at_the_top": {"bonds_to_the_slab_Å": {"Si1–Ir(s)": [2.48], "Si1–Si(s)": [2.55], "H2–Si(s)": [1.68], "H3–Ir(s)": [1.69]}, "own_bonds_Å": {"Si1–H2": 1.65, "Si1–H3": 1.78, "Si1–H4": 1.5, "Si5–H6": 1.49, "Si5–H7": 1.49, "Si5–H8": 1.48}, "bader_charge_e": 0.11, "bader_charges_e": {"Si1": 1.5, "H2": -0.71, "H3": -0.25, "H4": -0.6, "Si5": 2.06, "H6": -0.64, "H7": -0.64, "H8": -0.63}, "work_function_eV": {"the_layer_alone": 5.32, "with_it": 5.03}, "wavenumbers_cm-1": "60i 87 130 159 205 237 345 383 404 439 495 672 700 741 776 928 960 1282 1500 1724 2126 2164 2202 2237", "to_the_nearest_spectators_Å": ["H2–F(l) 2.38", "H4–F(l) 2.45", "H8–F(l) 2.74"]}}, "notes": ["Si2H6* is bound differently on the clean face (H to 1 Ir), so the two faces' values are of unlike states.", "The clean face's top is no saddle.", "Past the top further bonds part, to give SiH3* + SiH2* + H*, so the path doesn't end at the equation's products.", "In RPBE the reactant lies above the free molecule at this structure, so barriers and rates from that state mean little there."], "doubts": ["Some of these results are doubtful; see the notes after them."], "notes_on_the_results": {"doubts": ["In rev-vdW-DF2 3 of 5 starts of Si2H6* on the clean face didn't stay as they were. The lowest of those became SiH2SiH2* + 2 H*, 1.15 eV below the given state, which may be short-lived.", "On PET-MAD 13 of 40 starts of Si2H6* on the clean face broke up, so it may split as it lands. Its state is only the lowest that stayed whole.", "In rev-vdW-DF2 1 of 5 starts of SiH3* didn't stay as they were. The lowest of those became SiH2* + H*, 0.03 eV above the given state, which may be short-lived.", "In rev-vdW-DF2 2 of 5 starts of SiH3* on the clean face didn't stay as they were. The lowest of those became SiH2* + H*, 0.30 eV below the given state, which may be short-lived."]}, "run_times": ["a search for a fragment's layers with the learned potential PET-MAD (144 atoms): 4,819 s on 16 vCPUs (AMD EPYC).", "anneals by molecular dynamics, and relaxations with a learned potential, and not DFT (124 atoms): 102 s on one shared H100.", "relaxations with a learned potential, and not DFT (124 atoms): 2 s on one shared H100.", "rev-vdW-DF2 relaxation of a slab in our DFT code, 5 runs (124 atoms): 150 to 393 s each on 16 vCPUs (AMD EPYC).", "rev-vdW-DF2 single point on a slab in our DFT code, with a search for lower electronic states, 4 runs (124 to 132 atoms): 40 to 1,029 s each on 16 vCPUs (AMD EPYC, Intel Xeon).", "a search for a fragment's poses with the learned potential PET-MAD (104 atoms): 330 s on 16 vCPUs (Intel Xeon).", "a search for a step's saddles with the learned potential PET-MAD, 2 runs (104 to 132 atoms): 4,207 to 4,402 s each on 16 vCPUs (AMD EPYC, Intel Xeon).", "a search for a fragment's poses among spectators with the learned potential PET-MAD (132 atoms): 505 s on 16 vCPUs (AMD EPYC).", "rev-vdW-DF2 search for a saddle and its ends in our DFT code, with the learned potential PET-MAD choosing the steps (132 atoms): 24,497 s on 16 vCPUs (Intel Xeon).", "r²SCAN+rVV10 single point on a slab in our DFT code, with a search for lower electronic states, 2 runs (124 to 132 atoms): 326 to 432 s each on 16 vCPUs (Intel Xeon).", "optB88-vdW single point on a slab in our DFT code, with a search for lower electronic states, 2 runs (124 to 132 atoms): 51 to 79 s each on 16 vCPUs (AMD EPYC, Intel Xeon).", "RPBE single point on a slab in our DFT code, with a search for lower electronic states, 2 runs (124 to 132 atoms): 77 to 89 s each on 16 vCPUs (Intel Xeon).", "rev-vdW-DF2 force constants of an adsorbate by finite differences in our DFT code, 2 runs (132 atoms): 810 to 1,195 s each on 16 vCPUs (Intel Xeon)."]}